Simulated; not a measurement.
{"formula": "KBr", "space_group": "Fm-3m", "property": "the elastic constants, and the bulk, shear and Young's moduli", "method": {"name": "small strains, starting from the crystal as relaxed in vdW-DF3-opt2", "program": "VASP 6.6.1", "run_in": "vdW-DF3-opt2", "as_run": ["VASP strained the relaxed crystal, in vdW-DF3-opt2."], "in_general": "The cell is strained slightly along each independent direction, its atoms are relaxed, and the elastic constants are read from the stresses, in the ground state's own method and magnetic order. The moduli are Hill's means for a dense polycrystal at 0 K. They say how a perfect crystal gives at first, and nothing of when it yields or breaks. Our DFT code, VASP or ABINIT gives the forces and stresses, and our own scripts fit the constants to them. Outside our DFT code they also relax the atoms, and they correct VASP's stress for its cutoff."}, "notes": ["VASP strained the relaxed crystal, in vdW-DF3-opt2."], "caution": "Some of these results are doubtful; see the notes after them.", "values": {"bulk_modulus_in_GPa": 17, "shear_modulus_in_GPa": 9, "Young's_modulus_in_GPa": 23}, "structure": {"cell": {"a": 6.534}, "sites": [["K", "4a", 0, 0, 0], ["Br", "4b", 0.5, 0.5, 0.5]], "relaxed_in": "vdW-DF3-opt2", "starting_structure": "a measured one from the Crystallography Open Database"}, "notes_on_the_results": {"notes": ["Elastic constants in GPa (atoms relaxed under strains of about 1%): C₁₁ = 43.2, C₁₂ = 3.8, C₄₄ = 5.0.", "A polycrystal, by Hill's mean: bulk modulus 17.0 GPa, shear modulus 9.0 GPa, Young's modulus 22.9 GPa, Poisson's ratio 0.27. The crystal is so anisotropic that the mean is only a rough guide, since Reuss's and Voigt's bounds put the shear modulus between 7.1 and 10.9 GPa."]}, "run_times": {"this_calculation": ["The learned potential PET-OMat, finite-difference Hessian to precondition DFT's relaxation, 2 runs (2 atoms): 1 s each on 4 vCPUs (AMD EPYC).", "VASP, vdW-DF3-opt2 relaxation in a fixed cell for the elastic constants, 2 runs (2 atoms, 7×7×7 k-mesh, 1 step): 21 to 24 s each on 16 vCPUs.", "Together these used 12 vCPU-minutes."]}}